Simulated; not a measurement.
{"formula": "CdSnF6", "space_group": "R-3", "property": "point defect", "of": {"defect": "S on F's site"}, "method": {"name": "r²SCAN supercell at one k-point, searched from several starting structures in PBEsol, corrected for its size, and set against HSE06's band edges", "program": "VASP 6.6.1, with our DFT code for the band edges and the permittivity, and pydefect 0.10.1 for the correction", "known_error": "Twenty-four acceptors' levels were 0.26 eV from measured ones on average, and mostly too deep; formation energies were 0.5 eV off for Schottky and Frenkel pairs, nearly all in halides, and a like calculation of neutral oxygen vacancies was 0.8 eV off."}, "notes": ["Charges from +3 to −1 were calculated, in a supercell of 48 atoms whose images lie 9.5 Å apart. There, at one mean-value k-point, away from Γ, VASP relaxed 16 defect structures with PBEsol, and then, with r²SCAN, the best at each charge that the defect held. A relaxation stops, often at its first step in the second functional, once it is predicted to gain under 4 meV more in the first or 8 meV in the second, and that gain is counted. One that runs out of steps may have up to 50 meV left. The size correction (after Kumagai and Oba) uses a static permittivity of 5.4 to 6.0 by axis.", "Only the nearest neighbours are listed, so longer bonds may be left out.", "The remaining notes are on the crystal's structure and ground state.", "The gap of a halide in r²SCAN is typically 25 to 35% too narrow, by our tests."], "caution": "Some of these results are doubtful; see the notes after them.", "values": {"stable_charges": null, "transition_levels": null, "formation_energy_with_fermi_level_at_valence_band_top_eV": null, "formation_energy_with_fermi_level_in_mid_gap_eV": null}, "structure": {"cell": {"a": 5.287, "c": 14.849}, "sites": [["Cd", "3a", 0, 0, 0], ["Sn", "3b", 0, 0, 0.5], ["F", "18f", 0.0158, 0.3109, 0.5775]], "relaxed_in": "r²SCAN", "starting_structure": "a calculated one from the Materials Project"}, "ground_state": {"method": "r²SCAN", "program": "our DFT code", "energy_above_hull_meV_per_atom": 0, "magnetic_order": "none"}, "notes_on_the_results": {"notes": ["The band edges are HSE06's, by our DFT code, 6.3 eV apart. Aligned by the mean electrostatic potential, HSE06's valence-band top lies 1.00 eV below r²SCAN's, and its conduction-band bottom 0.38 eV above r²SCAN's, whose gap is 4.87 eV with the supercell's settings. These values leave out spin–orbit coupling, which hardly changes the ground state's gap. Unless it is said below, a deep level stays put while those edges move, so its depth changes by that edge's shift.", "The defect's levels aren't settled, since at a charge of +3 the whole cell rearranged. Started from the same rearrangement, the perfect supercell gains nothing that matters in PBEsol, so the rearrangement is the defect's own, and reaches too far for this cell.", "The study goes on without counting those runs of the defect, so none of the numbers below is settled. That leaves no calculated state at a charge of +3, though one there may be stable. It may lie far lower, so any formation energy below may be far too high, and any charge beyond those that were calculated is a guess. As the Fermi level rises through the gap, the defect's charge goes from +2 to +1, then 0, then −1. (+2/+1) lies 2.11 eV above the valence-band top and 4.15 eV below the conduction-band bottom. (+1/0) lies 3.05 eV above the valence-band top and 3.20 eV below the conduction-band bottom. (0/−1) lies 4.42 eV above the valence-band top and 1.83 eV below the conduction-band bottom. A missing state could only deepen the acceptor level.", "At a charge of −1, it has 1 Sn at 2.32 Å and 2 Cd at 2.46 to 2.82 Å, where F had 1 Sn at 1.97 Å and 1 Cd at 2.23 Å, and lies 0.7 Å off the site. At a charge of 0, with one unpaired electron and 85% of the atoms' spin on one S, it has 1 Sn at 2.41 Å, 1 Cd at 2.52 Å and 4 F at 2.84 to 2.93 Å, where F had 1 Sn at 1.97 Å and 1 Cd at 2.23 Å, and lies 0.6 Å off the site. At a charge of +1, it has 1 F at 1.70 Å, where F had 1 Sn at 1.97 Å and 1 Cd at 2.23 Å (of which 1 Cd is now 2.56 Å away and 1 Sn is now 2.51 Å away), and lies 0.7 Å off the site, and one F atom has moved 1.1 Å towards the defect's site. At a charge of +2, with one unpaired electron and 70% of the atoms' spin on one S, it has 1 F at 1.64 Å, where F had 1 Sn at 1.97 Å and 1 Cd at 2.23 Å (of which 1 Cd is now 2.78 Å away and 1 Sn is now 2.65 Å away), and lies 0.7 Å off the site, and one F atom has moved 1.3 Å towards the defect's site.", "Formation energy, not settled: 1.65 eV with the Fermi level in mid-gap (−3.50 eV at the valence-band top and −0.18 eV at the conduction-band bottom), under the conditions of growth that favour the defect most, with chemical potentials, counted from the elements at 0 K, of 0.00 eV for S and −3.01 eV for F, in equilibrium with elemental S, solid CdS from the Materials Project and solid SnS₂ from the Materials Project. Where the energy is below zero, the defect would form until it had moved the Fermi level.", "At a charge of −1 the defect can capture a hole from the valence-band top, which frees 4.42 eV. Its luminescence isn't settled, since its levels aren't, so these numbers are only for information. The atoms then move, by 8.2 amu^½ Å in mass-weighted distance, and give 1.44 eV to phonons, so the emission peaks at 2.98 eV. Of that relaxation, 0.58 eV is the correction for the cell's size, mostly for the ions' polarisation beyond it. The motion and its forces are only those within the cell. By the forces that set off that motion, the phonons' mean energy is 34 meV, and so the Huang–Rhys factor is 42. That makes the band 0.52 eV wide at half its height in the cold, and 0.69 eV at 300 K. The two states' parabolas cross 1.5 eV up, which is the classical barrier to capture without light. Any error in HSE06's gap passes into these energies.", "At a charge of +3 and +1 at least one starting structure didn't settle, or rearranged the whole cell, and is left out.", "These further numbers aren't settled. A state at a charge of +3 isn't counted, since the whole cell rearranged. If it is counted, then by r²SCAN's own states, at +3, +2, +1, 0 and −1, (+3/+1) lies 2.28 eV above the valence-band top."]}, "run_times": {"this_property": ["Our DFT code, r²SCAN single point (8 atoms, 98 k-points): 4 s on 4 vCPUs (AMD EPYC 9R45).", "Our DFT code, HSE06 single point with band energies (8 atoms, 50 k-points, bands at 1 k-point): 19 s on 16 vCPUs (AMD EPYC).", "Our DFT code, r²SCAN single point with band energies (8 atoms, 196 k-points, bands at 4 k-points): 7 s on 4 vCPUs (Intel Xeon).", "Our DFT code, r²SCAN DFPT Γ-point phonons, permittivity and Born charges with their ground state (8 atoms, 98 k-points, further k-points of its own for the field's response): 18 s on 16 vCPUs (AMD EPYC).", "pydefect, finite-size charge corrections, 19 runs: 2 to 3 s each on 4 vCPUs (AMD EPYC), summing to 43 s.", "Its runs, timed or not, include those on the perfect crystal, and any on an element, but not those behind its hull of competing phases."]}}